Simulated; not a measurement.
{"formula": "Ni2RhGe", "space_group": "Fmmm", "property": "orbital make-up of the electronic states", "method": {"name": "r²SCAN, with Löwdin's projections of the states", "program": "our DFT code", "known_error": "In our tests on 61 crystals, our DFT code and VASP agreed within 0.05 eV on a centre and 1 point on a share nine times in ten, but another choice of orbitals often changes a share by 10 to 60% of itself, and typically moves a centre by 0.1 eV, or by 0.3 for an early metal's d and 0.7 for a metal's p."}, "notes": ["Our DFT code projects the states on free atoms' orbitals, made orthogonal by Löwdin's method, and our own script averages over energy, so counts and shares are approximate.", "A shell's centre is the mean energy of the middle 80% of its filled states, over all its element's atoms, and its marks are the means around their 10% and 90% points. Its count includes its share of the bonds, so a formally empty shell has one too.", "Energies are from the Fermi level, and states are counted down to −12 eV, or −17 for Ge 4s and Ge 4p. A shell may have gaps between its marks, so its centre is a mean and needn't be a level. Weight in a distant band can pull a mark far out, and the centre too.", "Densities of states are of both spins, and are converged to about 5%, except beside narrow peaks and in dips. Those at the Fermi level are averaged over about 0.1 eV, so beside a steep edge they take in its tail.", "The rest of the states lies in shells that aren't named, such as most elements' outer s, or in no orbital, as between the atoms. Most metals' empty p shells aren't projected on, so their neighbours' counts and shares take in part of that weight.", "The remaining notes are on the crystal's structure and ground state.", "r²SCAN can give a metal moments that are too large, or that the real one lacks, and can choose the wrong order."], "structure": {"cell": {"a": 6.95, "b": 7.35, "c": 7.603}, "sites": [["Ni", "8f", 0.25, 0.25, 0.25], ["Ni", "8i", 0, 0, 0.2269], ["Rh", "8g", 0.2858, 0, 0], ["Ge", "8h", 0, 0.2294, 0]], "relaxed_in": "r²SCAN", "starting_structure": "a calculated one from the Alexandria database"}, "values": {"filled_shells": {"Ni 3d": {"electrons_per_atom": 8.8, "centre_eV": -1.94, "lower_mark_eV": -4.0, "upper_mark_eV": -0.7}, "Rh 4d": {"electrons_per_atom": 8.4, "centre_eV": -3.05, "lower_mark_eV": -5.5, "upper_mark_eV": -0.8}, "Ge 4s": {"electrons_per_atom": 1.5, "centre_eV": -9.72, "lower_mark_eV": -11.4, "upper_mark_eV": -3.1}, "Ge 4p": {"electrons_per_atom": 2.9, "centre_eV": -4.81, "lower_mark_eV": -6.9, "upper_mark_eV": -2.0}}, "states_at_the_fermi_level_per_eV_per_atom": 0.52, "mean_states_per_eV_per_atom_in_ranges_from_the_fermi_level": {"−1.5 to 0 eV": 1.66, "−0.3 to 0 eV": 0.7, "0 to 0.3 eV": 0.53, "0 to 1.5 eV": 0.47}, "shares_at_the_fermi_level_percent": {"Ni 3d": 61, "Rh 4d": 27, "Ge 4p": 4, "Ge 4s": 2, "the rest": 6}, "states_at_the_fermi_level_per_eV_per_atom_of_its_element": {"Ni 3d": 0.63, "Rh 4d": 0.56, "Ge 4s": 0.052, "Ge 4p": 0.085}}, "ground_state": {"method": "r²SCAN", "program": "our DFT code", "energy_above_hull_meV_per_atom": 57, "magnetic_order": "ferromagnetic"}, "notes_on_the_results": {"notes": ["Within 1.5 eV of the Fermi level the density of states, per eV and atom and averaged over about 0.1 eV, is highest (2.58) at −1.40 eV. It stays above half of that from −2.08 to −0.63 eV, which reaches beyond those 1.5 eV. Within 1.5 eV of the Fermi level it is lowest (0.33) at +0.65 eV."]}, "run_times": {"this_property": ["Our DFT code, r²SCAN single point with density of states (8 atoms, 9×9×9 k-mesh, 17×17×17 k-mesh for the density of states, spin-polarised): 80 s on 16 vCPUs (AMD EPYC)."]}}